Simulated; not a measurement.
{"property": "hyperfine couplings of a paramagnetic defect, as ESR and ENDOR would see them", "host": "β-Ga₂O₃", "formula": "Ga2O3", "defect": "Ti on a site of Ga next to a vacancy of Ga", "symbol": "Ti_Ga–v_Ga", "charge": 1, "spin_S": "1/2", "lies_on": "site 1 of Ga's 2 kinds (4 O at a mean 1.84 Å in the crystal) and site 1 of Ga's 2 kinds (4 O at a mean 1.84 Å in the crystal)", "method": "Every coupling is calculated by DFT, and not measured, in the plane-wave PAW program VASP 6.6.1 (a patched build), with the tensors as in Szász, Hornos, Marsman and Gali (Phys. Rev. B 88, 075202). Each is under its method's name: the screened hybrid HSE06; DD-PBE0, an unscreened hybrid with a share of 1/ε∞ = 0.265 of exact exchange (with ε∞ from r²SCAN in our DFT code); the meta-GGA r²SCAN; or the GGA PBEsol. With less exact exchange a trapped carrier tends to spread further. The cell has 170 sites, on r²SCAN's lattice from our DFT code, with the Γ point alone, a cutoff of 405 eV and the PAW files Ga_d_GW, O and Ti_sv. The starting structure and the spin came from an earlier search over sites, shapes and spins, in r²SCAN and HSE06 in our DFT code. HSE06 relaxed it at that spin, aiming at forces under 0.05 eV/Å. Each method was then made self-consistent at that one structure and spin, from HSE06's orbitals. The contact term includes VASP's perturbative term for the core's polarisation at O and Ti, which VASP finds with a GGA's potential in every method. It leaves out the frozen core's polarisation at Ga. The calculation is scalar-relativistic, with no spin–orbit coupling, and so has no g shift and no orbital term. It has no vibrations either. Nuclear spins, moments and abundances are from EasySpin's table, after Stone (IAEA INDC(NDS)-0658 and 0650).", "lab_check": "For nuclei other than transition-metal guests' own, the method passed its check against 73 measured couplings of 45 centres: HSE06's median error in a coupling's size was 7%, with 65 within 30%. DD-PBE0's was 7%, r²SCAN's 10% and PBEsol's 19%. HSE06's median error in 16 measured quadrupole couplings' sizes was 8%, and 58 of 71 centres had the point group of their source's model. Signs weren't checked, and many of the measured values were read from abstracts or from others' tables. Another 8 measured centres have no finished calculation.", "known_error": "In tests in HSE06 on a few centres, the largest coupling of the atom with the most spin changed by up to 7% in a cell twice as large (5 centres, in SiC, AlN, Si₃N₄ and HfO₂), by up to 3% with a higher cutoff and finer grids (9 centres), and by under 1% when relaxed further (10). In the first two of those tests, weaker couplings changed by up to 11% and 6%. All of those were at the Γ point. For five more centres in smaller cells of InGaZnO₄, In₂O₃ and ZnO, three of them at a mean-value point, the higher cutoff and finer grids changed none by over 4%. In narrower gaps the spin reaches further, and the errors are larger: for Se⁺ in Si, in PBEsol, 512 sites on a mesh changed the nearest Si's coupling by about 20%, and a weaker one by over a factor of two. Each PAW file was tested on a few small radicals or free ions, against all-electron X2C in PySCF in the same functional, with the coupling's operator by our own code. Each isotope below has VASP's error in a for the worst test with s-like spin, and for the worst with pure p or d spin, whose a comes from polarisation alone, where there was such a test. Those errors are percentages of the all-electron HSE06 value, and a positive one lies on the side away from zero. With p or d spin, much of r²SCAN's and PBEsol's difference from HSE06 in a is this error in the core's treatment, so b and the atoms' spins compare the functionals more fairly. The field gradients weren't tested in that way. Quadrupole couplings of B, Zn, Ga, Ge and In may be somewhat off. Searching 61 defects again, with three times the random moves, found a lower state at 7 of their 183 stable charges (4%).", "definitions": "Couplings are for H = S·A·I, with the state's whole spin S, and include the sign of the isotope's magnetic moment. The isotropic part a is the contact term. The axial part b is half of the dipolar principal value of largest size, so an axial tensor has a + 2b along its axis and a − b across it. At g = 2, 28.0 MHz splits a line by 1 mT. Vzz is the electric field gradient's principal value of largest size, and η is |Vxx − Vyy|/|Vzz|. In the methods other than HSE06, b and Vzz are from the principal values whose axes lie nearest to HSE06's. An atom's spin is the net spin, in electrons, of all the space that is nearer to it than to any other atom, so a vacancy's is shared among its neighbours. The parts by angular momentum are those within its PAW sphere, which misses much of a diffuse orbital and can take in some of a neighbour's. Places are in Å from the defect's middle. They and the axes are in the Cartesian frame of the primitive cell below. A small v is a vacancy.", "notes": ["Another state, with S = 3/2, was relaxed too, and in HSE06 lies 0.00 eV above this one, which is too close to tell which is the ground state.", "In HSE06 the opposed spins add to -1.00, with up to -0.50 on one atom. If that is a further unpaired electron, and not just polarisation, one determinant isn't a pure spin state, and these couplings lack the projection on to one, which can change them by a third or more."], "structure_in_HSE06": {"in_words": "One Ti lies between the sites, with 6 O at 1.86 to 2.05 Å. A 4-fold site of Ga is empty, 1.81 Å from the Ti. A 4-fold site of Ga is empty, 1.82 Å from the Ti. The two empty sites are 3.61 Å apart.", "atoms_as_element_x_y_z_spin": ["Ti 0.00 -0.13 0.00 0.03", "O -0.32 -1.39 1.32 0.01", "O 0.32 -1.40 -1.32 0.01", "O 1.17 0.06 3.47 0.94", "O -1.17 0.07 -3.47 0.94", "O 0.27 1.57 -1.11 -0.50", "O -0.27 1.57 1.11 -0.50", "O -1.94 0.04 -0.22 0.00", "O 1.94 0.04 0.22 0.00"]}, "spin_on_all_atoms_by_element": {"HSE06": {"Ga": -0.01, "O": 0.98, "Ti": 0.03}, "DD-PBE0": {"Ga": -0.01, "O": 0.98, "Ti": 0.03}, "r²SCAN": {"Ga": -0.02, "O": 0.99, "Ti": 0.02}, "PBEsol": {"Ga": -0.02, "O": 1.0, "Ti": 0.02}}, "isotopes": {"⁴⁷Ti": {"I": "5/2", "γ/2π_MHz/T": -2.404, "Q_barn": 0.302, "natural_abundance_percent": 7.44, "tests_on_radicals": {"with pure d spin": {"all_electron_a_in_HSE06_MHz": 54.8, "VASP's_error_percent": {"HSE06": 21, "r²SCAN": -7}}, "with s-like spin": {"all_electron_a_in_HSE06_MHz": -40.1, "VASP's_error_percent": {"HSE06": -18, "r²SCAN": 28, "PBEsol": -20}}, "VASP's_error_in_b_in_HSE06_percent": 6}}, "¹⁷O": {"I": "5/2", "γ/2π_MHz/T": -5.774, "Q_barn": -0.0256, "natural_abundance_percent": 0.038, "tests_on_radicals": {"with s-like spin": {"all_electron_a_in_HSE06_MHz": -275, "VASP's_error_percent": {"HSE06": 3, "r²SCAN": 15, "PBEsol": 6}}, "with pure p spin": {"all_electron_a_in_HSE06_MHz": -58.8, "VASP's_error_percent": {"HSE06": 5, "r²SCAN": 69, "PBEsol": 19}}, "VASP's_error_in_b_in_HSE06_percent": 2}}, "⁶⁹Ga": {"I": "3/2", "γ/2π_MHz/T": 10.248, "Q_barn": 0.171, "natural_abundance_percent": 60.108, "tests_on_radicals": {"with s-like spin": {"all_electron_a_in_HSE06_MHz": 1783, "VASP's_error_percent": {"HSE06": -1, "r²SCAN": -3, "PBEsol": 0}}, "with pure p spin": {"all_electron_a_in_HSE06_MHz": -310, "VASP's_error_percent": {"HSE06": 22, "r²SCAN": 31, "PBEsol": 5}}, "VASP's_error_in_b_in_HSE06_percent": -2}}}, "about_the_shells": "No symmetry was imposed on the runs. The approximate point group has those of the crystal's operations that keep the nearby atoms within 0.07 Å (0.2 Å in a flexible network, if its bonds match), and the main spins and their couplings within 15%, in HSE06 or on a mesh if one was run. Spins and tensors are averaged over it, since the supercell and its k-point often have less symmetry than the defect. Where they split like nuclei by more than that, the group found is too low. A shell is the nuclei of one element that lie about as far from the defect's middle and whose principal values match within about 5% of the largest, by symmetry or by chance. Its values are their mean, and its place, neighbours and axis are those of one of them. Only the defect's own atoms, those with the most spin and the most strongly coupled are given, and none that lies nearly as close to the defect's image in the next cell. The values are for one frozen structure, whose spin can be gathered on fewer atoms than ESR finds. A real centre that hops or tunnels between like distortions shows their average, and one on another of the host's sites may differ.", "approximate_point_group": "C2", "shells": [{"nucleus": "⁴⁷Ti", "count": 1, "role": "the defect's own", "place_Å": "0.00 -0.13 0.00", "from_the_nearest_atom_with_the_most_spin_Å": 3.67, "neighbours": "6 O at 1.86 to 2.05 Å", "spin_on_each_atom": {"HSE06": 0.029, "DD-PBE0": 0.029, "r²SCAN": 0.024, "PBEsol": 0.017}, "spin_in_its_sphere_in_HSE06": {"s": 0.002, "p": 0.003, "d": 0.027}, "isotropic_a_MHz": {"HSE06": -3.92, "DD-PBE0": -4.03, "r²SCAN": -5.01, "PBEsol": -2.92}, "core's_part_of_a_in_HSE06_MHz": 1.39, "axial_b_MHz": {"HSE06": 0.34, "DD-PBE0": 0.36, "r²SCAN": 0.3, "PBEsol": 0.18}, "principal_values_in_HSE06_MHz": [-4.27, -4.26, -3.23], "axis_of_b_in_HSE06": "1.00 0.00 -0.10", "quadrupole_coupling_eQVzz/h_MHz": {"HSE06": 18.5, "DD-PBE0": 18.6, "r²SCAN": 18.0, "PBEsol": 17.1}, "η_in_HSE06": 0.86}, {"nucleus": "¹⁷O", "count": 2, "role": "the one with the most spin in HSE06", "place_Å": "-1.17 0.07 -3.47", "neighbours": "2 Ga at 1.98 to 1.99 Å", "spin_on_each_atom": {"HSE06": 0.943, "DD-PBE0": 0.947, "r²SCAN": 0.912, "PBEsol": 0.805}, "spin_in_its_sphere_in_HSE06": {"s": 0.013, "p": 0.737}, "isotropic_a_MHz": {"HSE06": -44.3, "DD-PBE0": -45.7, "r²SCAN": -101, "PBEsol": -24.7}, "core's_part_of_a_in_HSE06_MHz": 116, "axial_b_MHz": {"HSE06": -136, "DD-PBE0": -136, "r²SCAN": -133, "PBEsol": -116}, "principal_values_in_HSE06_MHz": [-316, 93.2, 90.4], "axis_of_b_in_HSE06": "0.91 -0.01 0.41", "quadrupole_coupling_eQVzz/h_MHz": {"HSE06": -15.0, "DD-PBE0": -15.0, "r²SCAN": -14.4, "PBEsol": -11.9}, "η_in_HSE06": 0.29}, {"nucleus": "¹⁷O", "count": 2, "place_Å": "0.27 1.57 -1.11", "from_the_nearest_atom_with_the_most_spin_Å": 3.15, "neighbours": "2 Ga at 1.87 to 2.03 Å and 1 Ti at 2.05 Å", "spin_on_each_atom": {"HSE06": -0.501, "DD-PBE0": -0.503, "r²SCAN": -0.476, "PBEsol": -0.437}, "spin_in_its_sphere_in_HSE06": {"s": -0.01, "p": -0.427}, "isotropic_a_MHz": {"HSE06": 55.1, "DD-PBE0": 55.7, "r²SCAN": 76.2, "PBEsol": 32.3}, "core's_part_of_a_in_HSE06_MHz": -70.0, "axial_b_MHz": {"HSE06": 81.1, "DD-PBE0": 81.6, "r²SCAN": 76.7, "PBEsol": 68.4}, "principal_values_in_HSE06_MHz": [217, -26.5, -25.5], "axis_of_b_in_HSE06": "-0.17 0.23 0.96", "quadrupole_coupling_eQVzz/h_MHz": {"HSE06": -5.97, "DD-PBE0": -6.05, "r²SCAN": -5.33, "PBEsol": -4.36}, "η_in_HSE06": 0.82}, {"nucleus": "⁶⁹Ga", "count": 4, "place_Å": "-0.80 1.62 -4.65", "from_the_nearest_atom_with_the_most_spin_Å": 1.99, "neighbours": "6 O at 1.92 to 2.10 Å", "spin_on_each_atom": {"HSE06": -0.006, "DD-PBE0": -0.006, "r²SCAN": -0.007, "PBEsol": -0.006}, "spin_in_its_sphere_in_HSE06": {"s": -0.005, "p": -0.008, "d": 0.001}, "isotropic_a_MHz": {"HSE06": -81.6, "DD-PBE0": -80.9, "r²SCAN": -86.0, "PBEsol": -91.5}, "axial_b_MHz": {"HSE06": -0.72, "DD-PBE0": -0.75, "r²SCAN": -0.88, "PBEsol": -0.53}, "principal_values_in_HSE06_MHz": [-83.0, -81.0, -80.7], "axis_of_b_in_HSE06": "0.00 -0.67 0.74", "quadrupole_coupling_eQVzz/h_MHz": {"HSE06": 12.1, "DD-PBE0": 12.2, "r²SCAN": 11.4, "PBEsol": 11.0}, "η_in_HSE06": 0.3}, {"nucleus": "⁶⁹Ga", "count": 2, "place_Å": "0.75 3.05 1.65", "from_the_nearest_atom_with_the_most_spin_Å": 3.53, "neighbours": "4 O at 1.82 to 1.87 Å", "spin_on_each_atom": {"HSE06": 0.004, "DD-PBE0": 0.004, "r²SCAN": 0.004, "PBEsol": 0.002}, "spin_in_its_sphere_in_HSE06": {"s": 0.003, "p": 0.006, "d": -0.003}, "isotropic_a_MHz": {"HSE06": 49.6, "DD-PBE0": 49.5, "r²SCAN": 53.4, "PBEsol": 44.3}, "axial_b_MHz": {"HSE06": -1.19, "DD-PBE0": -1.19, "r²SCAN": -1.41, "PBEsol": -1.44}, "principal_values_in_HSE06_MHz": [51.7, 49.9, 47.2], "axis_of_b_in_HSE06": "-0.17 0.15 0.97", "quadrupole_coupling_eQVzz/h_MHz": {"HSE06": -24.2, "DD-PBE0": -24.3, "r²SCAN": -23.0, "PBEsol": -22.5}, "η_in_HSE06": 0.41}, {"nucleus": "⁶⁹Ga", "count": 2, "place_Å": "2.30 1.59 -1.07", "from_the_nearest_atom_with_the_most_spin_Å": 4.48, "neighbours": "6 O at 1.91 to 2.09 Å", "spin_on_each_atom": {"HSE06": 0.003, "DD-PBE0": 0.003, "r²SCAN": 0.004, "PBEsol": 0.003}, "spin_in_its_sphere_in_HSE06": {"s": 0.002, "p": 0.003}, "isotropic_a_MHz": {"HSE06": 33.1, "DD-PBE0": 32.9, "r²SCAN": 36.2, "PBEsol": 31.4}, "axial_b_MHz": {"HSE06": -0.17, "DD-PBE0": -0.16, "r²SCAN": -0.21, "PBEsol": -0.17}, "principal_values_in_HSE06_MHz": [33.3, 33.2, 32.7], "axis_of_b_in_HSE06": "-0.67 -0.19 0.71", "quadrupole_coupling_eQVzz/h_MHz": {"HSE06": -14.1, "DD-PBE0": -14.2, "r²SCAN": -13.2, "PBEsol": -12.7}, "η_in_HSE06": 0.5}, {"nucleus": "¹⁷O", "count": 2, "place_Å": "2.70 1.57 5.25", "from_the_nearest_atom_with_the_most_spin_Å": 2.79, "neighbours": "4 Ga at 1.88 to 2.10 Å", "spin_on_each_atom": {"HSE06": 0.02, "DD-PBE0": 0.02, "r²SCAN": 0.027, "PBEsol": 0.04}, "spin_in_its_sphere_in_HSE06": {"s": 0.001, "p": 0.018}, "isotropic_a_MHz": {"HSE06": -3.12, "DD-PBE0": -3.25, "r²SCAN": -3.96, "PBEsol": -0.89}, "core's_part_of_a_in_HSE06_MHz": 3.12, "axial_b_MHz": {"HSE06": -4.05, "DD-PBE0": -3.94, "r²SCAN": -5.19, "PBEsol": -6.92}, "principal_values_in_HSE06_MHz": [-11.2, 0.97, 0.9], "axis_of_b_in_HSE06": "0.47 0.54 0.69", "quadrupole_coupling_eQVzz/h_MHz": {"HSE06": -2.31, "DD-PBE0": -2.3, "r²SCAN": -2.17, "PBEsol": -2.15}, "η_in_HSE06": 0.4}, {"nucleus": "¹⁷O", "count": 2, "place_Å": "-2.70 -1.44 -5.26", "from_the_nearest_atom_with_the_most_spin_Å": 2.79, "neighbours": "4 Ga at 1.88 to 2.09 Å", "spin_on_each_atom": {"HSE06": 0.019, "DD-PBE0": 0.018, "r²SCAN": 0.025, "PBEsol": 0.037}, "spin_in_its_sphere_in_HSE06": {"s": 0.001, "p": 0.018}, "isotropic_a_MHz": {"HSE06": -2.9, "DD-PBE0": -3.03, "r²SCAN": -3.61, "PBEsol": -0.79}, "core's_part_of_a_in_HSE06_MHz": 2.91, "axial_b_MHz": {"HSE06": -3.8, "DD-PBE0": -3.7, "r²SCAN": -4.83, "PBEsol": -6.4}, "principal_values_in_HSE06_MHz": [-10.5, 0.93, 0.88], "axis_of_b_in_HSE06": "0.47 0.54 0.70", "quadrupole_coupling_eQVzz/h_MHz": {"HSE06": -2.33, "DD-PBE0": -2.32, "r²SCAN": -2.19, "PBEsol": -2.18}, "η_in_HSE06": 0.35}], "agreement_between_methods": {"about": "Each is against HSE06. The overlap is 1 − Σ|s − s′|/Σ(|s| + |s′|) over all atoms, and is 1 where their spins are the same. The counts and the mean are over the shells above that have a principal value of 5 MHz or more in HSE06, and the mean is of the changes' sizes, in the principal value whose axis lies nearest to that of HSE06's largest. DD-PBE0 has nearly HSE06's share of exact exchange in this host, so their agreement is little test.", "DD-PBE0": {"overlap_of_the_atoms'_spins": 1.0, "shells_with_the_same_sign_of_a": "7 of 7", "same_strongest_shell": true, "mean_change_in_the_largest_principal_value_percent": 1}, "r²SCAN": {"overlap_of_the_atoms'_spins": 0.97, "shells_with_the_same_sign_of_a": "7 of 7", "same_strongest_shell": true, "mean_change_in_the_largest_principal_value_percent": 14}, "PBEsol": {"overlap_of_the_atoms'_spins": 0.89, "shells_with_the_same_sign_of_a": "7 of 7", "same_strongest_shell": true, "mean_change_in_the_largest_principal_value_percent": 18}}, "host_crystal": {"space_group": "C2/m", "primitive_cell_Å": ["0.0000 3.0398 0.0000", "-1.3888 0.0000 5.6410", "6.1283 -1.5199 0.0022"], "supercell_matrix": [[-2, -2, -1], [-4, 1, 0], [1, -1, -2]], "nearest_image_Å": 12.6}, "run_times": ["a rough start in PBEsol or PBEsol+U, an HSE06 relaxation, and the couplings in HSE06 and then in the three other methods, in VASP (169 atoms): 10,876 s on 32 vCPUs (Intel Xeon).", "a rough start in PBEsol or PBEsol+U and an HSE06 relaxation of the other state, in VASP (169 atoms): 4,082 s on 32 vCPUs (AMD EPYC)."]}